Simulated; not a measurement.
{"material": "amorphous Hf₅₇Ti₂₄Al₁₁Si₈ oxide", "family": "amorphous high-κ oxides", "design": {"base": "Hf", "second": "Al", "second_percent": 11, "third": "Ti", "third_percent": 24, "fourth": "Si", "fourth_percent": 8, "nitrogen": 0}, "nominal_atomic_percent": {"Al": 3.74, "Hf": 19.35, "O": 66.04, "Si": 2.72, "Ti": 8.15}, "method": "One cell of this glass, which learned potentials quenched from the melt and DFT then relaxed. One cell's values scatter about the glass's. Springs kept the hot anions from pairing. So fast a quench leaves more disorder than a real glass has, and the composition may really crystallise or unmix. VASP then calculated the cells in r²SCAN+rVV10 at one k-point, without spin. A cell counts as relaxed if no force is over 0.15 eV/Å. A learned potential proposes how the ions follow a strain or a field, and directions in which it slides are pinned. That can leave one cell's modulus a fifth too high. The moduli are Voigt's averages, an upper bound. Neighbours are counted within 1.32 times the cation's usual distance to its three nearest anions, and their means are over the cations. The mean bond length averages each kind of bond's median. The formation energy is from the elements' crystals and molecules, whose runs had their own cutoff and k-meshes, with no correction. The electrons' responses are plain r²SCAN's. The spectrum is of independent electrons on a finer mesh, with the empty bands raised by HSE06's shift. Tauc's line is fitted where α is 30,000 to 200,000 per cm, and no gap is given where it ends well below the cells' lowest transitions. The index is at 633 nm, from ε∞ in a finite field, with that spectrum's dispersion.", "check_against_measurements": {"summary": "Against measurements on dense films and bulk glasses of oxides and oxynitrides, this method's mean error, and its root-mean-square error in a change, were: density 1% low and 5% (45 cases); Young's modulus 18% low and 21% (29 cases); index 1% high and 3% (34 cases); dielectric constant κ 3% low and 37% (76 cases); Tauc gap 13% low and 23% (31 cases, and 1 with no value). Over amorphous materials of all sorts, they were 1% high and 2% for 50 bond lengths, and 1% high and 13% for 53 coordination numbers. No formation energy or thermal conductivity was compared.", "properties": {"density": {"bar": "met", "least_change_taken_as_resolved": "12%"}, "Young's modulus": {"bar": "missed, with an error in a change of 21% (23% among films), against a bar of 11% and 64% for predicting no change", "least_change_taken_as_resolved": "26%"}, "refractive index": {"bar": "missed, with an error in a change of 4.1% among films, against a bar of 3.5% and 19% for predicting no change", "least_change_taken_as_resolved": "7%"}, "dielectric constant κ": {"bar": "missed, with an error in a change of 37% (45% among films), against a bar of 15% and 90% for predicting no change", "least_change_taken_as_resolved": "57%"}, "Tauc gap": {"bar": "missed, with an error in a change of 23%, against a bar of 9% and 39% for predicting no change", "least_change_taken_as_resolved": "26%"}, "mean bond length": {"bar": "missed, with an error in a change of 2.7% among films, against a bar of 2% and 22% for predicting no change", "least_change_taken_as_resolved": "4%"}, "mean coordination number": {"bar": "missed, with an error in a change of 13% (15% among films), against a bar of 10% and 69% for predicting no change", "least_change_taken_as_resolved": "17%"}}}, "atoms_in_the_cell": {"Al": 4, "Hf": 19, "O": 66, "Si": 3, "Ti": 8}, "density_g_per_cm3": 6.848, "youngs_modulus_gpa": 128.369, "mean_coordination": 5.824, "mean_bond_length_angstrom": 2.022, "formation_energy_ev_per_atom": -3.495, "static_dielectric_constant": 15.973, "refractive_index": 2.039, "tauc_gap_ev": 4.473, "bulk_modulus_gpa": 107.206, "shear_modulus_gpa": 49.356, "electronic_dielectric_constant": 4.019, "hse06_gap_between_levels_at_gamma_ev": 4.336, "failures": [], "structure_from_the_learned_potential": {"cubic_cell_side_angstrom": 10.696, "positions_angstrom": {"Al": [[3.293, 6.42, 7.25], [6.952, 2.352, 0.962], [9.77, 3.885, 8.37], [1.57, 8.332, 5.621]], "Hf": [[5.121, 4.125, 9.906], [2.014, 6.39, 10.142], [5.497, 0.992, 8.966], [0.39, 1.256, 8.755], [2.558, 0.587, 3.266], [4.897, 3.678, 3.47], [2.489, 10.61, 0.095], [8.806, 7.895, 5.644], [4.684, 8.181, 10.13], [1.824, 3.128, 0.408], [7.922, 9.993, 0.829], [2.507, 3.472, 7.815], [10.446, 8.731, 8.528], [5.696, 3.659, 6.776], [5.727, 9.19, 6.709], [8.225, 0.717, 7.067], [5.623, 8.867, 3.082], [6.568, 1.031, 4.128], [2.595, 8.174, 2.28]], "O": [[3.885, 9.958, 2.46], [6.957, 4.113, 0.459], [2.682, 8.376, 0.166], [6.29, 4.614, 8.395], [6.545, 8.855, 10.644], [2.987, 4.359, 9.752], [4.752, 7.727, 1.534], [0.779, 3.371, 2.44], [0.927, 10.147, 9.575], [1.957, 9.441, 6.917], [1.591, 9.042, 4.025], [7.762, 6.491, 10.255], [9.574, 9.124, 4.302], [0.115, 1.909, 0.228], [2.355, 6.782, 5.774], [4.97, 6.06, 10.594], [9.868, 4.95, 6.964], [8.594, 2.411, 1.906], [0.058, 7.622, 6.302], [3.929, 7.728, 3.818], [5.844, 4.846, 5.043], [3.4, 5.052, 4.044], [3.939, 4.777, 6.923], [3.017, 0.409, 5.159], [5.391, 2.366, 5.064], [1.699, 5.518, 7.81], [7.624, 9.45, 6.074], [5.518, 10.087, 4.788], [9.358, 2.197, 8.017], [6.779, 10.465, 2.496], [6.379, 7.46, 4.478], [1.477, 9.923, 1.777], [0.543, 7.322, 2.141], [2.344, 1.676, 9.677], [0.835, 5.027, 0.579], [8.855, 5.478, 1.733], [1.887, 1.394, 7.268], [6.128, 2.348, 2.572], [4.33, 10.246, 10.005], [8.713, 7.766, 7.763], [7.404, 0.932, 10.606], [10.008, 10.528, 7.577], [4.231, 4.191, 1.437], [8.165, 1.3, 5.186], [6.796, 10.306, 8.176], [9.612, 10.593, 1.786], [3.114, 2.58, 3.654], [4.392, 2.672, 8.179], [0.599, 5.375, 4.07], [7.515, 8.009, 2.268], [5.404, 2.255, 10.552], [9.217, 4.38, 9.894], [1.558, 3.811, 5.876], [4.665, 7.391, 6.413], [8.708, 6.345, 4.383], [2.852, 6.229, 1.545], [9.008, 9.116, 9.943], [2.632, 1.53, 1.412], [0.729, 3.346, 8.805], [3.392, 7.179, 8.809], [6.708, 2.013, 7.544], [5.698, 5.659, 2.662], [4.301, 10.622, 7.369], [0.47, 0.857, 3.524], [0.421, 7.21, 9.519], [5.923, 7.923, 8.426]], "Si": [[8.238, 5.095, 0.196], [4.496, 5.903, 1.478], [2.788, 0.135, 6.695]], "Ti": [[7.584, 7.957, 9.263], [10.677, 9.796, 3.097], [10.208, 1.824, 1.976], [4.683, 6.423, 4.851], [1.906, 3.963, 4.067], [0.655, 5.571, 6.208], [7.487, 6.462, 3.079], [0.077, 5.621, 2.197]]}}, "structure_relaxed_by_dft": {"cubic_cell_side_angstrom": 10.679, "positions_angstrom": {"Al": [[3.28, 6.432, 7.266], [6.913, 2.376, 0.929], [9.727, 3.892, 8.338], [1.591, 8.322, 5.608]], "Hf": [[5.171, 4.156, 9.78], [1.986, 6.386, 10.118], [5.521, 0.992, 8.956], [0.385, 1.305, 8.785], [2.547, 0.549, 3.307], [4.85, 3.645, 3.459], [2.511, 10.617, 0.12], [8.822, 7.85, 5.649], [4.683, 8.176, 10.127], [2.064, 3.179, 0.528], [7.91, 10.003, 0.8], [2.509, 3.477, 7.822], [10.475, 8.765, 8.518], [5.691, 3.637, 6.716], [5.722, 9.172, 6.708], [8.229, 0.703, 7.041], [5.598, 8.834, 3.061], [6.554, 1.01, 4.087], [2.56, 8.154, 2.266]], "O": [[3.861, 9.913, 2.438], [6.934, 4.129, 0.416], [2.679, 8.384, 0.169], [6.375, 4.608, 8.296], [6.545, 8.835, 10.651], [3.017, 4.383, 9.708], [4.74, 7.676, 1.534], [0.801, 3.406, 2.466], [0.958, 10.171, 9.573], [1.953, 9.399, 6.947], [1.589, 9.063, 4.022], [7.765, 6.505, 10.255], [9.581, 9.071, 4.295], [0.196, 1.922, 0.255], [2.392, 6.766, 5.742], [4.949, 6.025, 10.565], [9.824, 4.969, 6.937], [8.575, 2.428, 1.817], [0.093, 7.6, 6.29], [3.876, 7.706, 3.805], [5.777, 4.841, 4.993], [3.345, 5.031, 4.019], [3.953, 4.806, 6.918], [3.023, 0.377, 5.194], [5.388, 2.351, 5.031], [1.695, 5.56, 7.815], [7.617, 9.378, 6.062], [5.524, 10.056, 4.773], [9.3, 2.194, 8.04], [6.759, 10.431, 2.466], [6.275, 7.384, 4.425], [1.445, 9.912, 1.778], [0.553, 7.265, 2.134], [2.383, 1.754, 9.721], [0.869, 4.974, 0.57], [8.862, 5.445, 1.729], [1.919, 1.379, 7.321], [6.097, 2.345, 2.536], [4.346, 10.241, 10.001], [8.746, 7.775, 7.769], [7.333, 0.942, 10.549], [10.025, 10.54, 7.564], [4.036, 4.119, 1.431], [8.156, 1.246, 5.141], [6.82, 10.278, 8.17], [9.585, 10.613, 1.787], [3.078, 2.551, 3.717], [4.416, 2.693, 8.143], [0.566, 5.361, 4.117], [7.482, 7.946, 2.285], [5.374, 2.304, 10.506], [9.224, 4.391, 9.879], [1.556, 3.815, 5.912], [4.636, 7.425, 6.421], [8.644, 6.299, 4.407], [2.824, 6.226, 1.523], [9.01, 9.148, 9.924], [2.694, 1.496, 1.478], [0.706, 3.355, 8.694], [3.393, 7.188, 8.815], [6.689, 1.982, 7.484], [5.653, 5.534, 2.583], [4.311, 10.594, 7.39], [0.471, 0.893, 3.526], [0.392, 7.226, 9.536], [5.927, 7.923, 8.428]], "Si": [[8.242, 5.1, 0.198], [4.449, 5.854, 1.454], [2.793, 0.118, 6.736]], "Ti": [[7.6, 7.963, 9.242], [10.643, 9.83, 3.097], [10.208, 1.865, 1.934], [4.556, 6.406, 4.872], [1.869, 3.934, 4.096], [0.641, 5.564, 6.201], [7.415, 6.406, 3.111], [0.091, 5.56, 2.188]]}}, "run_times": ["melt and quench on the learned potential PET-MAD-S 1.6 (with VASP's single points, to correct its pressure), 6 runs (100 to 101 atoms): 5,881 to 10,526 s each on 4 vCPUs (AMD EPYC).", "r²SCAN+rVV10 relaxation in VASP, 6 runs (100 to 101 atoms): 531 to 2,384 s each on 16 vCPUs (AMD EPYC).", "r²SCAN response to a field in VASP, 4 runs (100 atoms): 1,229 to 2,133 s each on 16 vCPUs (AMD EPYC, Intel Xeon).", "r²SCAN+rVV10 force constants in VASP, 4 runs (100 atoms): 871 to 1,714 s each on 16 vCPUs (AMD EPYC, Intel Xeon).", "r²SCAN+rVV10 elastic constants in VASP, 5 runs (100 to 101 atoms): 1,457 to 6,077 s each on 16 vCPUs (AMD EPYC, Intel Xeon).", "HSE06 levels in VASP, 4 runs (100 atoms): 189 to 245 s each on 16 vCPUs (AMD EPYC).", "r²SCAN optical spectrum in VASP, 4 runs (100 atoms): 606 to 1,026 s each on 16 vCPUs (AMD EPYC).", "r²SCAN+rVV10 elastic constants in VASP, with no result: 1,187 s on 16 vCPUs (Intel Xeon)."]}